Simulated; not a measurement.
{"formula": "NaTlWF6", "space_group": "P-31c", "property": "effective masses", "method": {"name": "r²SCAN+U without spin–orbit coupling or phonons, as the bare bands' conductivity masses, averaged over each edge's carriers at 300 K", "program": "The DFT code and BoltzTraP2 26.3.1"}, "notes": ["A carrier's mass is the harmonic mean over directions.", "The distance to the next band is the least at one k-point, among the states within 0.1 eV of the edge.", "A density-of-states mass is that of one band with both spins which would hold as many carriers.", "Spin–orbit coupling on its heavy atoms can change the masses markedly.", "The moments are held in their order, which a real crystal may have lost at 300 K. Another order, even of nearly the same energy, can halve or double a heavy mass.", "Values are capped at 50 mₑ. A heavier mass is only rough, and the interpolation's noise can make it far too light.", "These masses can depend strongly on the U, and with the same U two codes differed by a quarter in one of our tests. Real carriers in such a crystal may hop as small polarons, which are left out.", "Coordinates of k are in the reciprocal axes of the conventional cell.", "The remaining notes are on the crystal's structure and ground state.", "The gap in r²SCAN+U may be too narrow, but a U on Mo or W can also open a gap in a crystal that is really a metal.", "The magnetic orders were compared without spin–orbit coupling, which is strong on W, and can change which is lowest.", "r²SCAN+U can choose the wrong magnetic order, or give one to a crystal that really has none."], "caution": "Some of these results are doubtful; see the notes after them.", "values": {"electron_mass_mₑ": 49, "electron_masses_by_direction_mₑ": {"in the ab plane": "over 50", "along c": 26}, "electron_density_of_states_mass_mₑ": 15, "effective_density_of_conduction_states_at_300_K_per_cm3": 1.5e+21, "conduction_bottom_at": "M", "distance_to_the_next_conduction_band_of_its_spin_eV": 0.0, "distance_to_the_conduction_bottom_of_the_other_spin_eV": 0.92, "hole_mass_mₑ": 5.1, "hole_masses_by_direction_mₑ": {"in the ab plane": 6.5, "along c": 3.5}, "hole_density_of_states_mass_mₑ": 3.9, "effective_density_of_valence_states_at_300_K_per_cm3": 1.9e+20, "valence_top_at": "near k = (0.66, −0.33, 0.31)", "distance_to_the_next_valence_band_of_its_spin_eV": 0.01, "distance_to_the_valence_top_of_the_other_spin_eV": 2.26}, "structure": {"cell": {"a": 5.745, "c": 11.713}, "sites": [["Na", "2c", "1/3", "2/3", 0.25], ["Tl", "2b", 0, 0, 0], ["W", "2d", "2/3", "1/3", 0.25], ["F", "12i", 0.0432, 0.392, 0.653]], "relaxed_in": "r²SCAN+U (U = 3 eV on W)", "starting_structure": "a calculated one from the Alexandria database"}, "ground_state": {"method": "r²SCAN+U", "program": "dft", "energy_above_hull_meV_per_atom": 31, "magnetic_order": "ferromagnetic", "kind_of_order_is_decided_in_this_method": false}, "notes_on_the_results": {"notes": ["Electrons, whose edge lies at M: 87 mₑ in the ab plane and 26.2 along c, with a harmonic mean of 49.1. Their density-of-states mass, that of one band with both spins which would hold as many carriers as all their valleys do, is 15.2 mₑ. At the edge's own wavevector, the next band of its spin lies 0.07 eV higher. Among the states within 0.1 eV of the edge, that vertical distance falls to zero. The other spin's edge lies about 0.92 eV higher.", "The remaining notes are on the crystal's structure and ground state.", "The magnetic order is undecided, since the lowest states are too close to rank with confidence.", "The gap depends on the order: in r²SCAN+U and on the same k-points, another state, with opposed spins and no net moment, has a gap that is 0.13 eV wider."], "on_the_method": {"known_error": "We have no test on magnets or on bands as narrow as its electrons' and holes', whose masses depend strongly on the functional and the U, and whose real carriers often hop as small polarons."}}, "run_times": {"this_property": ["r²SCAN+U single point with band energies, 5 runs (18 atoms, 150 k-points, spin-polarised): from 14 s (bands at 1 k-point) to 2.2 min (bands at 320 k-points) on 16 vCPUs (Intel Xeon), summing to 5.0 min.", "BoltzTraP2, band interpolation and Boltzmann transport (18 atoms, 6 bands, 78 irreducible k-points): 5 s on 4 vCPUs (AMD EPYC).", "Together these used 80 vCPU-minutes."]}}